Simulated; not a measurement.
{"formula": "PuF3", "space_group": "P6_3/mmc", "property": "lattice thermal conductivity", "of": {"temperature_K": 300}, "method": {"name": "harmonic phonons by finite displacements in r²SCAN", "program": "Our DFT code for the forces and phonopy 4.13 for the interpolation, with our own scripts for the force constants and sums", "known_error": "In our tests of r²SCAN, 11 of 136 crystals with a measured structure had an imaginary mode, and in 7 crystals whose lowest mode was at 20i to 73i cm⁻¹, VASP's lay within 9 cm⁻¹ of it."}, "notes": ["Wavevectors q are in the reciprocal axes of the conventional cell.", "The vibrations are calculated without spin–orbit coupling, which can shift them with such heavy atoms.", "We haven't tested the vibrations of any compound of Np, Pu, Am or Cm against measurement.", "The remaining notes are on the crystal's structure and ground state.", "A real form can lie above another if it is made at high pressure or temperature. DFT can also misrank two forms, as r²SCAN puts rutile above anatase, and hcp Co above bcc.", "A partly filled 5f shell has several states in r²SCAN, and a calculation can end in one that is up to 0.1 eV per atom above the lowest, with another gap and another ranking of the magnetic orders.", "r²SCAN puts the filled 5f levels of plutonium too high and the empty ones too low, so the real gap may be much wider than r²SCAN's, as it was by 1.5 to 2 eV in our tests of three dioxides.", "With spin–orbit coupling a gap in r²SCAN is usually too narrow, so it needn't be nearer the real one than the gap without.", "r²SCAN can choose the wrong magnetic order, or give one to a crystal that really has none."], "caution": "The crystal's structure or ground state is in some doubt; see the notes after the results.", "structure": {"cell": {"a": 4.103, "c": 7.166}, "sites": [["Pu", "2c", "1/3", "2/3", 0.25], ["F", "2b", 0, 0, 0.25], ["F", "4f", "1/3", "2/3", 0.579]], "relaxed_in": "r²SCAN", "starting_structure": "a calculated one from the Materials Project"}, "values": {"conductivity_W_per_m_K": null}, "ground_state": {"method": "r²SCAN", "program": "our DFT code", "energy_above_hull_meV_per_atom": 15, "magnetic_order": "ferromagnetic", "kind_of_order_is_decided_in_this_method": false}, "notes_on_the_results": {"notes": ["No conductivity was calculated, since the Boltzmann equation needs every phonon to be real.", "There are imaginary modes at 2 of the 8 wavevectors that were calculated. The lowest calculated mode is 80i cm⁻¹ at q = (1/4, 1/4, 0). It has 99% of its kinetic energy on F. F moves furthest. So the crystal would distort at 0 K, unless zero-point motion prevents it. Heat can make such a structure stable, which harmonic phonons can't show. The interpolation between the waves goes down to 103i cm⁻¹, which may be its own error.", "The remaining notes are on the crystal's structure and ground state.", "The crystal lies 15 meV per atom above another structure of this formula, one built by analogy with a form of NdF₃, in space group P-3c1.", "The ground state's moments on plutonium are the spins alone, without the orbital moments that spin–orbit coupling brings. The real moments on plutonium, and their order, may be quite different, or they may vanish.", "The magnetic order is undecided, since the lowest states are too close to rank with confidence."]}, "run_times": {"this_property": ["Our DFT code, r²SCAN single point (8 atoms, 384 k-points, spin-polarised): 32 s on 4 vCPUs (AMD EPYC).", "Our DFT code, r²SCAN single point, 31 runs (spin-polarised): from 65 s (8 atoms, 384 k-points) to 10 min (32 atoms, 96 k-points) on 16 vCPUs (AMD EPYC), summing to 2.4 h.", "Our DFT code, PBEsol+U single point, 5 runs (8 atoms, spin-polarised): from 6 s (75 k-points, light settings) to 21 s (486 k-points) on 4 vCPUs (AMD EPYC), summing to 54 s.", "Our DFT code, PBEsol+U search for the lowest filling of the orbitals, 2 runs (8 atoms, 32 k-points, spin-polarised, light settings): 4 to 10 s each on 4 vCPUs (AMD EPYC).", "Our DFT code, PBEsol+U relaxation (8 atoms, 144 k-points, spin-polarised, 6 steps): 19 s on 4 vCPUs (AMD EPYC).", "Our DFT code, PBEsol+U single point with band energies, 2 runs (8 atoms, 486 k-points, spin-polarised): 17 s (bands at 10 k-points) and 22 s (bands at 65 k-points) on 4 vCPUs (AMD EPYC).", "Our DFT code, PBEsol+U DFPT permittivity and Born charges with their ground state (8 atoms, 144 k-points, spin-polarised): 75 s on 4 vCPUs (AMD EPYC).", "phonopy, phonon spectrum and thermal properties from given force constants (8 atoms): 2 s on 4 vCPUs (AMD EPYC).", "phonopy, phonon density of states from given force constants (8 atoms): 2 s on 4 vCPUs (AMD EPYC).", "Together these used 39 vCPU-hours."]}}